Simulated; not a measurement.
{"formula": "KSn3As3", "space_group": "Pnma", "property": "effective masses", "method": {"name": "r²SCAN+rVV10 without spin–orbit coupling or phonons, as the bare bands' conductivity masses, averaged over each edge's carriers at 300 K", "program": "The DFT code and BoltzTraP2 26.3.1", "known_error": "In our tests against HSE06 with spin–orbit coupling, r²SCAN's mean masses were 8% off for the electrons of 12 semiconductors and 13% off for the holes of nine, which were mostly too light."}, "notes": ["A carrier's mass is the harmonic mean over directions.", "The distance to the next band is the least at one k-point, among the states within 0.1 eV of the edge.", "Coordinates of k are in the reciprocal axes of the conventional cell."], "caution": "The crystal's structure or ground state is in some doubt; see the notes after the results.", "values": {"electron_mass_mₑ": 0.31, "electron_masses_by_direction_mₑ": {"along b": 0.16, "along a": 0.47, "along c": 0.73}, "electron_density_of_states_mass_mₑ": 0.6, "effective_density_of_conduction_states_at_300_K_per_cm3": 1.2e+19, "conduction_bottom_at": "near k = (0.38, 0, 0.01)", "distance_to_the_next_conduction_band_eV": 0.0, "hole_mass_mₑ": 0.46, "hole_masses_by_direction_mₑ": {"along c": 0.27, "along b": 0.52, "along a": 1.1}, "hole_density_of_states_mass_mₑ": 0.81, "effective_density_of_valence_states_at_300_K_per_cm3": 1.8e+19, "valence_top_at": "near k = (0, 0.09, 0)", "distance_to_the_next_valence_band_eV": 0.25}, "structure": {"cell": {"a": 10.279, "b": 4.1, "c": 19.242}, "sites": [["K", "4c", 0.2182, 0.25, 0.0426], ["Sn", "4c", 0.0145, 0.25, 0.6212], ["Sn", "4c", 0.3323, 0.25, 0.3516], ["Sn", "4c", 0.3874, 0.25, 0.7414], ["As", "4c", 0.0126, 0.25, 0.8806], ["As", "4c", 0.13, 0.25, 0.4321], ["As", "4c", 0.2762, 0.25, 0.2186]], "relaxed_in": "r²SCAN+rVV10", "starting_structure": "a calculated one from the Materials Project"}, "ground_state": {"method": "r²SCAN+rVV10", "program": "dft", "energy_above_hull_meV_per_atom": 0, "magnetic_order": "none"}, "notes_on_the_results": {"notes": ["The remaining notes are on the crystal's structure and ground state.", "At its size, the gap in r²SCAN+rVV10 is typically 20 to 40% too narrow, by our tests, and can be under half the real one."]}, "run_times": {"this_property": ["r²SCAN+rVV10 single point with band energies, 7 runs (28 atoms, 36 k-points): from 10 s (bands at 2 k-points) to 1.9 min (bands at 320 k-points) on 16 vCPUs (AMD EPYC), summing to 8.6 min.", "BoltzTraP2, band interpolation and Boltzmann transport (28 atoms, 8 bands, 620 irreducible k-points): 9 s on 4 vCPUs (AMD EPYC).", "Together these used 2.3 vCPU-hours."]}}